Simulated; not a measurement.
{"formula": "MnFeGa", "space_group": "Pnma", "property": "phonon-limited electrical resistivity", "method": {"name": "Harmonic phonons and their coupling to each spin's electrons by linear response in PBEsol, without spin–orbit coupling, and then the Boltzmann equation with the spins held in the ground state's order, whose result our own script scales to the converged plasma energies", "program": "dft", "known_error": "It leaves out magnons and disorder of the spins, and in our tests it gave 0.24 to 0.79 times the measured resistivities of seven magnets that are ordered at 300 K, and Fe's current a polarisation of 21%, against 77% measured in a film (arXiv:2412.20531)."}, "notes": ["The mesh of phonons stands for a supercell 11 Å wide.", "The resistivity that is given without an axis is the inverse of the conductivity's mean over directions, any mean free path is a mean too, and each plasma energy a root mean square.", "Magnons and disorder of the spins are left out. They add to the resistivity and mix the two spins' currents, the more so the nearer the ordering temperature is, which isn't calculated here.", "A magnet's phonons are interpolated plainly, with no correction from the mesh for the Fermi surface, which can put λ a fifth or more off.", "These numbers are for spins that are held in order, which can itself make directions differ. If the real crystal orders only below 300 K, or not at all, then at 300 K its current isn't polarised, and any disordered moments may scatter more than the phonons do.", "It's in PBEsol since we don't run r²SCAN's linear response on magnets.", "The remaining notes are on the crystal's structure and ground state.", "r²SCAN puts the magnetic metals Cr, Fe and Co too low in energy beside many of their compounds, so one that has been made can seem unstable, most of all where that element is among its competing phases.", "r²SCAN can give a metal moments that are too large, or that the real one lacks, and can choose the wrong order.", "r²SCAN's large moments on Mn made several metals' volumes over 5% too large in our tests."], "caution": "Some of these results are doubtful; see the notes after them.", "values": {"resistivity_300K_microohm_cm": 24, "resistivity_by_axis_300K_microohm_cm": {"a": 41, "b": 20, "c": 20}, "current_weighted_mean_free_path_300K_nm": 8.8, "currents_spin_polarisation_towards_the_majority_percent": 73, "largest_size_of_that_polarisation_along_any_direction_percent": 75, "carriers_by_spin": {"majority": {"plasma_energy_eV": 2.9, "states_at_fermi_level_per_eV_per_atom": 0.31, "electron_phonon_coupling_lambda": 0.21, "transport_electron_phonon_coupling": 0.21}, "minority": {"plasma_energy_eV": 1.3, "states_at_fermi_level_per_eV_per_atom": 0.24, "electron_phonon_coupling_lambda": 0.26, "transport_electron_phonon_coupling": 0.26}}}, "structure": {"cell": {"a": 4.999, "b": 4.115, "c": 7.698}, "sites": [["Mn", "4c", 0.1133, 0.25, 0.1782], ["Fe", "4c", 0.1366, 0.25, 0.52], ["Ga", "4c", 0.1817, 0.25, 0.8499]], "relaxed_in": "r²SCAN", "starting_structure": "a calculated one from the Open Quantum Materials Database"}, "ground_state": {"method": "r²SCAN", "program": "dft", "energy_above_hull_meV_per_atom": 13, "magnetic_order": "ferromagnetic"}, "notes_on_the_results": {"notes": ["The values aren't for the structure given, but for the one to which it relaxes again in PBEsol, where its volume is 6.1% smaller. The moments within its atoms' spheres are 18% below the ground state's, and its net moment is 5.00 μB per formula unit, against the ground state's 5.74.", "The current is shared between the spins by Ziman's formula, as if only phonons scattered, and no collision flipped a spin. Its polarisation is then +73% in the mean over directions, and runs from +64% to +75% with the direction.", "Any mean free path isn't scaled to the converged plasma energies, and its convergence wasn't checked. With an eighth of the points on the mesh for the Fermi surface, the resistivity differs by up to 2%. For a spin that carries much of the current, the density of states on the mesh for the Fermi surface is 3% below the converged one, so λ is probably about as much too low. The phonons' own mesh wasn't refined. At q = (0, 0, 0.5), q = (0, 0.5, 0.5), q = (0.5, 0, 0.5) and q = (0.5, 0.5, 0.5) in the reciprocal axes of the cell that is given, where a distortion would double the primitive cell, the phonons are merely interpolated, so an instability there could be missed."]}, "run_times": {"this_property": ["PBEsol single point (12 atoms, 72 k-points, spin-polarised): 13 s on 4 vCPUs (Intel Xeon).", "PBEsol single point (12 atoms, 630 k-points, spin-polarised): 19 s on 16 vCPUs (Intel Xeon).", "PBEsol relaxation (12 atoms, 240 k-points, spin-polarised, 6 steps): 17 s on 16 vCPUs (Intel Xeon).", "PBEsol DFPT electron–phonon coupling with its ground state and Boltzmann resistivity (12 atoms, 216 k-points, 8-point q-mesh, 4,096-point fine k- and q-mesh, spin-polarised): 55 min on 60 vCPUs (Intel Xeon).", "Together these used 55 vCPU-hours."]}}